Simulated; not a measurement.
{"material": "amorphous Ge₃₀Ga₁₅Se₅₅", "nominal_atomic_percent": {"Ga": 15.0, "Ge": 30.0, "Se": 55.0}, "how_its_cells_were_made": "A learned potential (a NEP) cooled 6 melts of about 100 atoms (starting temperature 1200 K) at 0.7 K/ps, under 0.3 GPa, and another, PET-MAD, annealed them. VASP, in r²SCAN+rVV10 without spin, then relaxed each glass's atoms and volume at 0 K. The melts were cooled under a load, which was chosen to bring six trial glasses near their measured densities. So fast a quench leaves more disorder than a real glass has, and the composition may really crystallise or unmix.", "cell": "Number 5 of 6. One cell's values scatter about the glass's.", "atoms_in_the_cell": {"Ga": 14, "Ge": 29, "Se": 53}, "structure": {"method": "A learned potential's quench, last relaxed in r²SCAN+rVV10 by our DFT code.", "cubic_cell_side_angstrom": 13.69, "positions_angstrom": {"Ga": [[2.17, 6.6, 5.1], [5.15, 0.62, 2.13], [11.75, 0.98, 8.28], [5.55, 3.31, 8.72], [2.59, 12.08, 3.37], [9.06, 2.48, 7.14], [11.48, 1.55, 1.71], [0.97, 12.97, 6.59], [6.96, 1.0, 10.22], [12.63, 12.14, 3.95], [12.32, 1.9, 5.4], [6.15, 10.83, 3.79], [12.96, 13.66, 11.83], [13.14, 11.36, 0.52]], "Ge": [[8.33, 13.29, 1.48], [2.41, 5.21, 8.16], [9.71, 12.34, 10.35], [3.35, 9.02, 9.98], [6.15, 11.51, 8.11], [3.59, 3.21, 11.49], [10.2, 9.56, 1.82], [7.92, 6.26, 7.12], [7.47, 7.64, 4.22], [7.99, 9.68, 0.57], [13.59, 4.06, 12.42], [4.35, 12.77, 6.27], [4.4, 7.62, 13.11], [10.03, 9.85, 5.29], [4.86, 4.84, 5.42], [1.86, 0.35, 0.27], [8.2, 3.12, 1.45], [11.4, 4.96, 7.25], [6.46, 3.2, 4.31], [13.63, 7.35, 8.62], [6.29, 10.25, 11.29], [8.67, 9.31, 10.45], [10.11, 7.32, 10.01], [11.71, 3.52, 0.28], [1.76, 6.08, 11.41], [3.8, 3.9, 0.92], [2.97, 0.07, 10.01], [2.15, 5.69, 1.75], [10.04, 6.36, 0.03]], "Se": [[0.58, 8.2, 10.71], [1.16, 3.56, 0.93], [0.98, 12.0, 12.44], [10.3, 10.56, 11.77], [2.67, 11.98, 7.99], [5.8, 9.23, 8.95], [6.74, 13.16, 3.64], [7.06, 11.73, 13.65], [7.5, 9.85, 5.58], [12.89, 11.45, 6.18], [12.28, 4.19, 5.1], [6.78, 1.38, 0.45], [9.49, 1.96, 3.04], [3.28, 2.44, 8.92], [4.5, 7.01, 4.52], [0.57, 10.88, 2.66], [10.04, 7.89, 3.54], [9.02, 0.68, 11.33], [11.49, 8.22, 8.13], [11.52, 13.23, 0.13], [0.19, 1.48, 7.29], [3.72, 12.52, 1.3], [4.23, 6.73, 10.76], [13.6, 4.96, 8.69], [3.79, 1.0, 12.56], [12.04, 12.73, 9.68], [3.92, 2.49, 2.94], [11.74, 5.49, 1.58], [10.37, 0.6, 6.23], [0.26, 1.97, 11.1], [6.17, 3.19, 11.06], [12.12, 9.15, 0.56], [1.82, 7.3, 13.64], [7.5, 8.12, 12.48], [8.66, 11.8, 8.3], [3.94, 9.97, 12.31], [6.34, 8.95, 2.22], [3.95, 10.63, 4.81], [10.29, 11.54, 3.29], [8.55, 5.6, 9.38], [1.89, 7.81, 7.21], [5.4, 12.82, 10.22], [0.73, 6.87, 3.29], [2.32, 0.25, 4.82], [6.91, 1.51, 7.78], [9.35, 3.82, 13.14], [5.51, 5.5, 7.7], [13.1, 0.79, 3.36], [11.46, 6.3, 11.66], [10.64, 3.02, 8.9], [6.91, 4.82, 2.43], [8.58, 4.29, 5.66], [2.49, 4.23, 5.77]]}}, "density": {"method": "The volume that VASP's r²SCAN+rVV10 gave after the learned potential's quench.", "known_error": "It was about 4% under the measured density in 32 chalcogenide glasses and films.", "g_per_cm3": 4.7}, "thermal_conductivity": {"method": "Calculated by the harmonic theory of Allen and Feldman, in r²SCAN+rVV10 without spin, by our plane-wave PAW DFT code. That relaxed the cell's atoms again at its volume, to 0.003 eV/Å, and found its force constants by perturbation theory, at 420 eV and Γ. They were interpolated to 4×4×4 wavevectors, with the long-ranged forces of the Born charges. A mode's diffusivity sums its couplings to the others by the heat flux, and we gave that sum's delta function a Gaussian's standard deviation of 0.45 meV, which is four spacings of the lower half of the modes. The modes have Bose–Einstein statistics, and the structure is frozen at every temperature. Anharmonicity, the long free paths of sound waves, any electrons' heat and a film's interfaces are left out.", "known_error": "It usually reads low, and it failed its check on changes. For about 35 chalcogenide glasses and films at room temperature, it gave a median of about 0.75 of the measured value, and 0.6 to 1.15 for eight in ten. Most bulk selenides read about 0.7, as did Ge₂Sb₂Te₅, the best-measured film, while one laboratory's films and two Te-rich glasses mostly read high. It followed the changes among bulk Ge–Ga–Se glasses, but among like tellurides it did worse than assuming none. Other temperatures are unchecked, and many such glasses soften or crystallise below 600 K.", "at_300_k_w_per_m_k": 0.203, "along_x_y_and_z_at_300_k_w_per_m_k": [0.252, 0.16, 0.197], "by_temperature_w_per_m_k": {"100 K": 0.175, "150 K": 0.191, "200 K": 0.197, "250 K": 0.201, "300 K": 0.203, "400 K": 0.205, "500 K": 0.206, "600 K": 0.206}}, "dielectric_response": {"method": "Perturbation theory in r²SCAN+rVV10 by our DFT code, on one shifted k-point, with the ions' part from the harmonic modes at Γ. One soft mode can dominate that part in a cell.", "known_error": "These weren't checked against measurements, and defect levels in a quenched cell's gap can inflate them. In 99 chalcogenide cells the electronic constant was a median 6% above that of a method in VASP, and the static one 9%. In this cell, the program warned that the k-points may be too few for this response.", "electronic_dielectric_constant": 9.19, "static_dielectric_constant": 17.9, "mean_born_charges_e": {"Ga": 2.51, "Ge": 2.29, "Se": -1.92}}, "run_times": ["r²SCAN+rVV10 relaxation, perturbation theory with a field and Allen–Feldman sums in our DFT code (96 atoms): 2,760 s on 16 vCPUs (AMD EPYC)."]}